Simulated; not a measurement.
{"formula": "AgVO3", "space_group": "Cm", "property": "surface energy and band edges", "of": {"face": "(1 0 0)", "terminations": ["half a plane of Ag, with O at 0.27 Å and O at 1.10 Å beneath it as cut", "half a plane of Ag, with O at 0.14 Å beneath it as cut"]}, "method": {"name": "r²SCAN on a slab, with HSE06 for the band edges that are marked so", "program": "dft", "known_error": "In our tests on ten faces, ionisation energies were on average 0.4 eV off in HSE06 and 0.8 in r²SCAN, and up to 1.1 and 1.7 too low (MgO), and seven faces' affinities 0.3 and 0.4 eV off on average, and up to 0.9 and 1.2; the surface energy is untested."}, "notes": ["The cut leaves half of one plane on each side, and a face that ends in a whole plane can have very different values.", "The slab's two sides differ, so its energy and stress are their means, and any pair of numbers is in the order of the terminations.", "The slab is bare and stoichiometric. A learned potential (PET-OMat) chose its cut and starting positions, from which r²SCAN relaxed it, with its middle held. A reconstruction may have been missed.", "The remaining notes are on the crystal's structure and ground state.", "r²SCAN puts Cu's and Ag's filled d levels too high, so such a compound's gap is typically 0.8 to 1.5 eV too narrow, and can close."], "structure": {"cell": {"a": 18.106, "b": 3.553, "c": 8.012, "beta": 104.64}, "sites": [["Ag", "2a", 0, 0, 0], ["Ag", "2a", 0.0988, 0, 0.7311], ["Ag", "2a", 0.2973, 0, 0.9079], ["Ag", "2a", 0.5508, 0, 0.3697], ["V", "2a", 0.2294, 0, 0.4303], ["V", "2a", 0.4205, 0, 0.6383], ["V", "2a", 0.6772, 0, 0.0944], ["V", "2a", 0.8719, 0, 0.3021], ["O", "2a", 0.1428, 0, 0.4645], ["O", "2a", 0.2005, 0, 0.1529], ["O", "2a", 0.2894, 0, 0.6247], ["O", "2a", 0.3601, 0, 0.3651], ["O", "2a", 0.4279, 0, 0.8517], ["O", "2a", 0.5129, 0, 0.6302], ["O", "2a", 0.5852, 0, 0.104], ["O", "2a", 0.6712, 0, 0.8814], ["O", "2a", 0.7389, 0, 0.3607], ["O", "2a", 0.8126, 0, 0.1024], ["O", "2a", 0.8989, 0, 0.575], ["O", "2a", 0.9587, 0, 0.27]], "relaxed_in": "r²SCAN", "starting_structure": "a calculated one from the Materials Project", "slab": {"atoms": 120, "thickness_A": 26.3, "surface_cell": {"a": 7.11, "b": 8.01, "gamma": 90.0}}}, "values": {"mean_surface_energy_J_per_m2": 0.38, "ionisation_energy_eV": [6.57, 6.73], "electron_affinity_eV": [4.83, 4.99], "ionisation_energy_hse06_eV": [7.28, 7.42], "electron_affinity_hse06_eV": [4.43, 4.57], "mean_tensile_surface_stress_averaged_over_directions_N_per_m": -0.1, "outer_atoms_move_out_from_slab_middle_A": [{"Ag": -0.5}, {"Ag": -0.68}]}, "ground_state": {"method": "r²SCAN", "program": "dft", "energy_above_hull_meV_per_atom": 0, "magnetic_order": "none"}, "notes_on_the_results": {"notes": ["The cut breaks 14.1 V–O (2.35 to 2.57 Å) and 7.0 Ag–O (2.24 to 2.52 Å) bonds per nm², besides 5.3 Ag–O (2.86 to 2.94 Å) contacts, for the two new faces together."]}, "run_times": {"this_property": ["The learned potential PET-OMat, first guess at the structure, which DFT may not use (20 atoms): 10 s on 4 vCPUs (Intel Xeon).", "The learned potential PET-OMat, screening and relaxations of candidate slabs, 5 runs: from 2.5 min (at most 128 atoms, 1 face) to 21 min (at most 128 atoms, 16 faces) on 16 vCPUs (AMD EPYC), summing to 36 min.", "r²SCAN single point, 24 runs: from 14 s (20 atoms, 84 k-points) to 7.7 min (100 atoms, 64 k-points, cell with vacuum) on 16 vCPUs (AMD EPYC), summing to 45 min.", "r²SCAN single point, 3 runs (20 atoms): from 25 s (54 k-points) to 34 s (72 k-points) on 4 vCPUs (AMD EPYC), summing to 87 s.", "r²SCAN relaxation in a fixed cell, 6 runs (cell with vacuum): from 58 s (120 atoms, 2 k-points, 8 steps) to 2.4 min (120 atoms, 7 k-points, 7 steps) on 16 vCPUs (AMD EPYC), summing to 9.4 min.", "r²SCAN single point with band energies, 3 runs (cell with vacuum): from 3.8 min (120 atoms, 9 k-points, bands at 20 k-points) to 9.4 min (180 atoms, 6 k-points, bands at 17 k-points) on 16 vCPUs (AMD EPYC), summing to 18 min.", "r²SCAN single point with band energies, 2 runs (20 atoms, bands at 1 k-point): 16 s (36 k-points) and 21 s (60 k-points) on 4 vCPUs (AMD EPYC).", "HSE06 single point with band energies (20 atoms, 60 k-points, bands at 4 k-points): 39 s on 16 vCPUs (AMD EPYC).", "HSE06 single point, 3 runs (cell with vacuum): from 2.5 min (80 atoms, 4 k-points) to 4.2 min (80 atoms, 5 k-points) on 16 vCPUs (AMD EPYC), summing to 10 min.", "Together these used 32 vCPU-hours.", "These runs were for 6 cuts of its faces together."]}}